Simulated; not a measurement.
{"material": "Na on AlSb(110)", "family": "semiconductors under one contact", "design": {"semiconductor": "AlSb", "face": "(110)", "contact": "Na"}, "name": "Na on AlSb(110)", "semiconductor": "AlSb", "semiconductor_face": "(110)", "contact": "Na", "contact_structure": "bcc", "contact_space_group": "Im-3m", "spin": "none, so any magnetic order is left out", "terminating_element": null, "segregated_element": null, "method": "Periodic cells of alternating semiconductor and contact, each with two interfaces and its own orientation of the contact, which takes the strain. The learned potential PET-MAD chose each cell's endings and arrangement. Our DFT code then relaxed all but the semiconductor's middle in r²SCAN (PAW, 480 eV). A barrier joins r²SCAN's Fermi level to the bulk's HSE06 band edges through the electrostatic potential in that middle, with spin–orbit coupling in the valence edge. It and the interface energy are means of the cell's two interfaces. The interface energy is against the bulk semiconductor and the strained contact, whose strain energy is the learned potential's, at the chemical potentials given, which are in the middle of any range that is left free, and against the pure element for any added atoms. That with no reservoir has each cell at the potentials that favour it least, of those that the two crystals allow. A relaxation has settled once its forces are under 0.12 eV/Å and the next step promises under 0.03 eV, or once they are under 0.35 eV/Å and two steps have gained under 0.03 eV.", "check_against_measurements": {"summary": "The calculated electron barriers were compared with 84 published values, for cleanly laid metals and a few silicides on 16 semiconductors, and their difference between two semiconductors under one contact was 0.42 eV off (root mean square), or 0.38 eV without two partly finished cases. Diamond, SiC, GaN and ZnO were then set aside, as their barriers had been 0.6 to 1.2 eV off in separate checks of changing the contact, and on the other eleven it was 0.30 eV off, against 0.58 eV for predicting none, with barriers that were 0.16 eV too low on average, and nearly 0.4 eV on ZnS, ZnTe and CdTe. The difference between two contacts on one III–V crystal was worse than predicting none, and so was that between two nitrides or other such compounds on Si or Ge. On Ge, counting a later comparison, six of the seven contacts that were calculated under 0.35 eV measure 0.49 to 0.60. The ordered alloys, InAs, GaSb, AlSb, AlP, BP, BAs, BeTe, CdSe, the polar faces of CdS, compound contacts on any of these but Si and Ge, hole barriers, interface energies and the effect of changing the face are unchecked.", "properties": {"electron barrier": {"bar": "missed, with an error in a change of 0.42 eV, against a bar of 0.40 and 1.50 for predicting no change, once two partly finished cases are counted", "least_change_taken_as_resolved": "0.45 eV"}}, "failed": {"a barrier's change between two contacts on one III–V crystal": "an error in a change of 0.22 eV, against a bar of 0.40 and 0.17 for predicting no change", "a barrier's change between two nitrides or other such compounds on Si or Ge": "an error in a change of 0.36 eV, against a bar of 0.40 and 0.26 for predicting no change"}}, "notes": ["every interface is clean and at 0 K; the search lets the outer 3 to 4 Å of each crystal mix, which for a reactive metal can take up most or all of the contact, as that may be only 11 Å thick", "the search is short and can miss the lowest arrangement, and the barriers have no image lowering or band bending", "the k-mesh is shifted to leave out the zone's centre, so states at a band's very edge aren't sampled; a negative barrier means that the Fermi level lies in the band, and its size is rough", "VASP supplied the band edges' small steps from the k-mesh to the true extrema, and the spin–orbit shift"], "caution": "Some of these results are doubtful; see the notes after them.", "electron_barrier_eV": 0.66, "hole_barrier_eV": 0.91, "hse06_band_gap_eV": 1.57, "interface_energy_J_per_m2": -1.2, "interface_energy_with_no_reservoir_J_per_m2": -0.97, "values_are": "means over the cells", "cells_without_a_result": 0, "barrier_standard_error_eV": 0.19, "barrier_standard_error_is": "from the difference between a cell's two interfaces", "chemical_potentials_against_the_elements_eV": {"Al": -0.27, "Sb": -0.27, "Na": 0.0}, "cells": [{"contact_face": "(110)", "contact_strains_percent": [3.5, 3.5], "area_angstrom2": 81.0, "formula": "Al34Na30Sb42", "electron_barrier_eV": 0.58, "hole_barrier_eV": 0.99, "interface_energy_J_per_m2": -1.32, "rough_electron_barriers_at_the_semiconductors_upper_and_lower_faces_from_the_field_in_its_middle_eV": [0.96, 0.2], "depth_of_the_deepest_atom_whose_bonding_differs_from_the_bulks_angstrom": 4.4, "k_mesh": [4, 4, 1], "largest_force_eV_per_angstrom": 0.057, "relaxation_settled": true, "thickest_mixed_layer_angstrom": 6.9, "contact_atoms": 30, "contact_atoms_over_3.6_angstrom_from_the_semiconductors": 0, "structure_from_the_learned_potential": {"lattice_angstrom": [[4.37, 6.18, 0.0], [-8.74, 6.18, 0.0], [-1.384, 4.159, 37.123]], "species": ["Sb", "Na", "Sb", "Na", "Na", "Na", "Na", "Sb", "Na", "Na", "Na", "Na", "Sb", "Sb", "Al", "Na", "Na", "Na", "Al", "Al", "Sb", "Sb", "Al", "Sb", "Sb", "Al", "Sb", "Al", "Al", "Sb", "Al", "Al", "Sb", "Sb", "Sb", "Al", "Al", "Al", "Al", "Sb", "Sb", "Sb", "Al", "Al", "Al", "Sb", "Sb", "Sb", "Al", "Al", "Al", "Sb", "Sb", "Sb", "Al", "Al", "Al", "Sb", "Sb", "Sb", "Al", "Al", "Al", "Sb", "Sb", "Sb", "Al", "Al", "Al", "Sb", "Sb", "Sb", "Al", "Al", "Sb", "Al", "Sb", "Sb", "Al", "Sb", "Sb", "Al", "Al", "Sb", "Na", "Na", "Na", "Na", "Sb", "Sb", "Na", "Na", "Na", "Na", "Na", "Na", "Na", "Na", "Sb", "Sb", "Na", "Na", "Na", "Na", "Na", "Na"], "cartesian_positions_angstrom": [[2.939, 7.138, -19.459], [-4.311, 5.598, -18.615], [-5.484, 8.352, -17.948], [-8.424, 7.722, -16.894], [2.646, 5.038, -17.342], [-1.885, 3.945, -17.599], [-3.119, 10.043, -16.81], [-4.476, 3.474, -16.125], [-5.718, 6.366, -15.41], [1.669, 7.253, -14.992], [2.262, 3.264, -14.879], [-2.151, 7.432, -15.036], [-4.383, 11.716, -14.689], [-0.467, 4.961, -14.741], [-2.976, 4.167, -13.881], [-1.684, 10.377, -13.433], [-4.43, 9.506, -12.62], [0.144, 3.122, -12.617], [-0.114, 0.176, -12.141], [-0.06, 6.193, -12.189], [-2.392, 1.764, -12.052], [-6.386, 7.464, -12.089], [-4.002, 5.926, -12.038], [-2.132, 7.786, -11.936], [-4.416, 10.884, -9.91], [-6.491, 9.149, -9.898], [0.043, 4.602, -9.933], [-2.19, 9.32, -9.762], [-2.214, 3.105, -9.749], [-4.358, 4.645, -9.737], [-4.371, 12.359, -7.647], [0.01, 6.156, -7.678], [-6.56, 7.729, -7.65], [-2.177, 7.721, -7.642], [2.192, 7.698, -7.633], [-4.375, 6.212, -7.6], [-2.185, 9.27, -5.463], [-6.555, 9.27, -5.463], [-2.185, 3.09, -5.463], [-4.37, 4.635, -5.463], [-4.37, 10.816, -5.463], [0.0, 4.635, -5.463], [-4.37, 6.18, -3.278], [-4.37, 12.361, -3.278], [0.0, 6.18, -3.278], [-2.185, 7.725, -3.278], [-6.555, 7.725, -3.278], [2.185, 7.725, -3.278], [-2.185, 9.27, -1.092], [-6.555, 9.27, -1.092], [-2.185, 3.09, -1.092], [-4.37, 4.635, -1.092], [-4.37, 10.816, -1.092], [0.0, 4.635, -1.092], [-4.37, 6.18, 1.092], [-8.74, 6.18, 1.092], [0.0, 6.18, 1.092], [-2.185, 7.725, 1.092], [-6.555, 7.725, 1.092], [2.185, 7.725, 1.092], [-2.185, 9.27, 3.278], [-6.555, 9.27, 3.278], [-2.185, 3.09, 3.278], [-4.37, 4.635, 3.278], [-4.37, 10.816, 3.278], [0.0, 4.635, 3.278], [-4.37, 6.18, 5.463], [-8.74, 6.18, 5.463], [0.0, 6.18, 5.463], [-2.185, 7.725, 5.463], [-6.555, 7.725, 5.463], [2.185, 7.725, 5.463], [-2.189, 9.319, 7.612], [-2.211, 3.135, 7.61], [-0.015, 4.68, 7.674], [-6.589, 9.243, 7.562], [-4.428, 10.826, 7.7], [-4.369, 4.734, 7.797], [-0.002, 6.389, 9.83], [-2.158, 7.911, 9.888], [-2.172, 1.709, 9.868], [-0.105, 0.055, 9.91], [-4.355, 6.465, 10.026], [-6.671, 7.704, 9.736], [1.965, 4.381, 10.263], [-2.052, 4.604, 10.738], [-2.144, 10.757, 10.659], [0.132, 8.523, 12.19], [-4.705, 11.102, 12.277], [-4.277, 5.487, 12.707], [2.607, 1.986, 12.663], [-3.036, 8.504, 13.009], [1.054, 5.23, 13.168], [-7.108, 5.74, 14.399], [-1.828, 5.491, 14.675], [-5.458, 10.525, 15.217], [-4.715, 3.973, 15.446], [3.596, 7.945, 12.745], [0.862, 2.502, 15.269], [-2.976, 9.849, 16.837], [-1.251, 11.28, 19.043], [-4.666, 7.315, 16.211], [-8.552, 10.749, 17.31], [-2.049, 2.116, 16.481], [-3.969, 12.672, 17.522], [-0.887, 7.58, 17.396]]}, "structure_relaxed_in_r2scan": {"lattice_angstrom": [[4.37, 6.18, 0.0], [-8.74, 6.18, 0.0], [-1.418, 4.092, 37.129]], "species": ["Sb", "Na", "Sb", "Na", "Na", "Na", "Na", "Sb", "Na", "Na", "Na", "Na", "Sb", "Sb", "Al", "Na", "Na", "Na", "Al", "Al", "Sb", "Sb", "Al", "Sb", "Sb", "Al", "Sb", "Al", "Al", "Sb", "Al", "Al", "Sb", "Sb", "Sb", "Al", "Al", "Al", "Al", "Sb", "Sb", "Sb", "Al", "Al", "Al", "Sb", "Sb", "Sb", "Al", "Al", "Al", "Sb", "Sb", "Sb", "Al", "Al", "Al", "Sb", "Sb", "Sb", "Al", "Al", "Al", "Sb", "Sb", "Sb", "Al", "Al", "Al", "Sb", "Sb", "Sb", "Al", "Al", "Sb", "Al", "Sb", "Sb", "Al", "Sb", "Sb", "Al", "Al", "Sb", "Na", "Na", "Na", "Na", "Sb", "Sb", "Na", "Na", "Na", "Na", "Na", "Na", "Na", "Na", "Sb", "Sb", "Na", "Na", "Na", "Na", "Na", "Na"], "cartesian_positions_angstrom": [[2.978, 7.241, -19.496], [-4.372, 5.532, -18.699], [-5.396, 8.355, -17.847], [-8.325, 7.607, -17.025], [2.552, 5.053, -17.5], [-1.813, 3.902, -17.683], [-3.101, 10.098, -16.806], [-4.439, 3.5, -16.094], [-5.539, 6.398, -15.454], [1.695, 7.296, -15.023], [2.201, 3.27, -14.989], [-2.134, 7.436, -15.231], [-4.427, 11.744, -14.694], [-0.486, 4.994, -14.667], [-3.003, 4.216, -13.889], [-1.728, 10.396, -13.47], [-4.492, 9.483, -12.681], [0.133, 3.135, -12.566], [-0.139, 0.166, -12.166], [-0.078, 6.204, -12.192], [-2.404, 1.756, -12.034], [-6.42, 7.455, -12.057], [-4.052, 5.934, -12.014], [-2.162, 7.785, -11.978], [-4.425, 10.871, -9.914], [-6.505, 9.142, -9.886], [0.029, 4.616, -9.912], [-2.211, 9.289, -9.786], [-2.225, 3.101, -9.745], [-4.383, 4.632, -9.717], [-4.374, 12.349, -7.652], [0.003, 6.161, -7.671], [-6.571, 7.729, -7.637], [-2.188, 7.722, -7.635], [2.191, 7.698, -7.624], [-4.383, 6.21, -7.596], [-2.185, 9.27, -5.463], [-6.555, 9.27, -5.463], [-2.185, 3.09, -5.463], [-4.37, 4.635, -5.463], [-4.37, 10.816, -5.463], [0.0, 4.635, -5.463], [-4.37, 6.18, -3.278], [-4.37, 12.361, -3.278], [0.0, 6.18, -3.278], [-2.185, 7.725, -3.278], [-6.555, 7.725, -3.278], [2.185, 7.725, -3.278], [-2.185, 9.27, -1.092], [-6.555, 9.27, -1.092], [-2.185, 3.09, -1.092], [-4.37, 4.635, -1.092], [-4.37, 10.816, -1.092], [0.0, 4.635, -1.092], [-4.37, 6.18, 1.092], [-8.74, 6.18, 1.092], [0.0, 6.18, 1.092], [-2.185, 7.725, 1.092], [-6.555, 7.725, 1.092], [2.185, 7.725, 1.092], [-2.185, 9.27, 3.278], [-6.555, 9.27, 3.278], [-2.185, 3.09, 3.278], [-4.37, 4.635, 3.278], [-4.37, 10.816, 3.278], [0.0, 4.635, 3.278], [-4.37, 6.18, 5.463], [-8.74, 6.18, 5.463], [0.0, 6.18, 5.463], [-2.185, 7.725, 5.463], [-6.555, 7.725, 5.463], [2.185, 7.725, 5.463], [-2.173, 9.315, 7.625], [-2.193, 3.128, 7.635], [-0.008, 4.697, 7.659], [-6.608, 9.23, 7.583], [-4.427, 10.81, 7.676], [-4.353, 4.733, 7.776], [-0.01, 6.317, 9.937], [-2.117, 7.908, 9.874], [-2.197, 1.696, 9.888], [-0.135, 0.032, 9.907], [-4.318, 6.468, 10.028], [-6.67, 7.67, 9.755], [1.884, 4.31, 10.335], [-1.979, 4.527, 10.968], [-2.129, 10.748, 10.728], [0.168, 8.546, 12.259], [-4.709, 11.076, 12.273], [-4.298, 5.562, 12.689], [2.623, 2.078, 12.689], [-2.976, 8.476, 12.978], [1.025, 5.432, 13.158], [-7.054, 5.698, 14.371], [-1.828, 5.431, 14.58], [-5.484, 10.653, 15.221], [-4.673, 3.856, 15.37], [3.614, 7.874, 12.917], [1.03, 2.411, 15.426], [-3.018, 9.873, 16.925], [-1.25, 11.416, 18.863], [-4.611, 7.345, 16.056], [-8.492, 10.91, 17.136], [-1.99, 2.156, 16.434], [-4.061, 12.632, 17.537], [-0.968, 7.593, 17.08]]}}, {"contact_face": "(110)", "contact_strains_percent": [3.5, 3.5], "area_angstrom2": 54.0, "formula": "Al22Na22Sb28", "electron_barrier_eV": 0.74, "hole_barrier_eV": 0.83, "interface_energy_J_per_m2": -1.08, "k_mesh": [4, 4, 1], "largest_force_eV_per_angstrom": 0.112, "relaxation_settled": true, "thickest_mixed_layer_angstrom": 6.3, "contact_atoms": 22, "contact_atoms_over_3.6_angstrom_from_the_semiconductors": 0, "structure_from_the_learned_potential": {"lattice_angstrom": [[4.37, 6.18, 0.0], [-4.37, 6.18, 0.0], [1.864, -0.281, 40.273]], "species": ["Sb", "Na", "Na", "Na", "Na", "Na", "Sb", "Na", "Sb", "Na", "Na", "Na", "Al", "Sb", "Sb", "Al", "Sb", "Al", "Sb", "Al", "Al", "Sb", "Sb", "Al", "Al", "Al", "Sb", "Sb", "Al", "Al", "Sb", "Sb", "Al", "Al", "Sb", "Sb", "Al", "Al", "Sb", "Sb", "Al", "Al", "Sb", "Sb", "Al", "Al", "Sb", "Sb", "Al", "Sb", "Al", "Sb", "Al", "Sb", "Al", "Sb", "Na", "Na", "Na", "Sb", "Na", "Na", "Sb", "Na", "Na", "Na", "Na", "Sb", "Na", "Na", "Na", "Na"], "cartesian_positions_angstrom": [[1.894, 7.998, -19.21], [-0.593, 6.269, -18.197], [-0.753, 9.694, -18.087], [0.394, 0.824, -17.91], [-1.912, 3.67, -16.662], [1.954, 6.288, -16.438], [0.07, 11.231, -15.586], [-0.433, 8.212, -14.735], [-0.057, 5.074, -14.638], [0.15, 1.883, -14.352], [2.556, 4.632, -13.135], [-2.603, 4.595, -13.075], [-0.017, 6.141, -12.176], [2.112, 7.823, -12.159], [-2.124, 7.838, -12.027], [-0.028, 0.566, -11.307], [-0.002, 4.648, -9.918], [2.23, 9.219, -9.851], [0.017, 10.779, -9.801], [2.16, 3.092, -9.782], [-0.001, 6.156, -7.672], [2.178, 7.716, -7.656], [-2.172, 7.717, -7.634], [0.004, 12.374, -7.611], [-2.185, 9.27, -5.463], [-2.185, 3.09, -5.463], [0.0, 10.816, -5.463], [0.0, 4.635, -5.463], [0.0, 0.0, -3.278], [0.0, 6.18, -3.278], [-2.185, 7.725, -3.278], [2.185, 7.725, -3.278], [-2.185, 9.27, -1.092], [-2.185, 3.09, -1.092], [0.0, 10.816, -1.092], [0.0, 4.635, -1.092], [0.0, 0.0, 1.092], [0.0, 6.18, 1.092], [-2.185, 7.725, 1.092], [2.185, 7.725, 1.092], [2.185, 3.09, 3.278], [-2.185, 3.09, 3.278], [0.0, 10.816, 3.278], [0.0, 4.635, 3.278], [0.0, 0.0, 5.463], [0.0, 6.18, 5.463], [-2.185, 7.725, 5.463], [2.185, 7.725, 5.463], [2.128, 9.28, 7.598], [0.007, 4.564, 7.638], [-2.127, 9.227, 7.675], [-0.012, 10.852, 7.705], [-0.048, 6.732, 9.089], [2.216, 7.818, 9.836], [4.322, 6.146, 9.951], [-2.271, 7.823, 9.993], [-1.799, 4.605, 10.933], [1.607, 4.56, 11.298], [0.123, 8.324, 12.002], [-0.049, 11.322, 12.413], [-0.848, 1.891, 12.687], [-2.245, 6.965, 13.45], [-0.227, 4.641, 13.892], [2.596, 5.06, 14.886], [1.403, 10.062, 15.032], [-0.512, 6.364, 16.397], [0.653, 2.793, 16.249], [-0.724, 9.298, 17.115], [-0.669, 4.412, 19.7], [1.357, 7.901, 18.958], [2.154, 2.052, 19.534], [4.047, 5.405, 19.038]]}, "structure_relaxed_in_r2scan": {"lattice_angstrom": [[4.37, 6.18, 0.0], [-4.37, 6.18, 0.0], [1.83, -0.376, 40.379]], "species": ["Sb", "Na", "Na", "Na", "Na", "Na", "Sb", "Na", "Sb", "Na", "Na", "Na", "Al", "Sb", "Sb", "Al", "Sb", "Al", "Sb", "Al", "Al", "Sb", "Sb", "Al", "Al", "Al", "Sb", "Sb", "Al", "Al", "Sb", "Sb", "Al", "Al", "Sb", "Sb", "Al", "Al", "Sb", "Sb", "Al", "Al", "Sb", "Sb", "Al", "Al", "Sb", "Sb", "Al", "Sb", "Al", "Sb", "Al", "Sb", "Al", "Sb", "Na", "Na", "Na", "Sb", "Na", "Na", "Sb", "Na", "Na", "Na", "Na", "Sb", "Na", "Na", "Na", "Na"], "cartesian_positions_angstrom": [[1.96, 8.04, -19.243], [-0.585, 6.35, -18.426], [-0.58, 9.714, -18.152], [0.372, 0.796, -17.986], [-1.842, 3.697, -16.674], [1.924, 6.236, -16.485], [0.094, 11.236, -15.64], [-0.483, 8.203, -14.75], [-0.027, 5.047, -14.584], [0.086, 1.848, -14.253], [2.641, 4.688, -13.086], [-2.665, 4.638, -13.048], [-0.03, 6.15, -12.136], [2.066, 7.821, -12.157], [-2.131, 7.818, -12.035], [-0.058, 0.808, -10.973], [-0.017, 4.632, -9.898], [2.224, 9.194, -9.861], [-0.0, 10.76, -9.812], [2.138, 3.064, -9.802], [-0.011, 6.157, -7.674], [2.17, 7.715, -7.648], [-2.186, 7.717, -7.632], [-0.006, 12.353, -7.653], [-2.185, 9.27, -5.463], [-2.185, 3.09, -5.463], [0.0, 10.816, -5.463], [0.0, 4.635, -5.463], [0.0, 0.0, -3.278], [0.0, 6.18, -3.278], [-2.185, 7.725, -3.278], [2.185, 7.725, -3.278], [-2.185, 9.27, -1.092], [-2.185, 3.09, -1.092], [0.0, 10.816, -1.092], [0.0, 4.635, -1.092], [0.0, 0.0, 1.092], [0.0, 6.18, 1.092], [-2.185, 7.725, 1.092], [2.185, 7.725, 1.092], [2.185, 3.09, 3.278], [-2.185, 3.09, 3.278], [0.0, 10.816, 3.278], [0.0, 4.635, 3.278], [0.0, 0.0, 5.463], [0.0, 6.18, 5.463], [-2.185, 7.725, 5.463], [2.185, 7.725, 5.463], [2.143, 9.275, 7.601], [0.01, 4.58, 7.624], [-2.123, 9.223, 7.677], [-0.005, 10.84, 7.686], [-0.062, 7.0, 8.737], [2.245, 7.811, 9.807], [4.34, 6.169, 9.913], [-2.305, 7.848, 9.965], [-1.715, 4.669, 10.832], [1.614, 4.646, 11.214], [0.115, 8.348, 11.86], [-0.0, 11.315, 12.358], [-0.763, 1.948, 12.591], [-2.22, 6.982, 13.442], [-0.197, 4.69, 13.866], [2.646, 5.032, 14.798], [1.422, 10.021, 14.978], [-0.519, 6.362, 16.42], [0.649, 2.998, 16.315], [-0.718, 9.314, 17.1], [-0.658, 4.291, 19.679], [1.348, 7.889, 18.97], [2.188, 1.952, 19.524], [4.1, 5.34, 19.108]]}}], "notes_on_the_results": {"notes": ["in cells 1 and 2 the two interfaces together are rich in the semiconductor's anions, as the search could choose among a face's endings and add atoms; a real contact with fewer to draw on could have another barrier", "in cells 1 and 2 none of the contact's atoms is clear of the semiconductor's, so the Fermi level is the reacted layer's, which needn't be a metal", "in all of its cells the two crystals have mixed, so the interface isn't abrupt: the barrier there is that of the mixed layer found, and not of the contact's own crystal and face, and the interface energy includes the heat of that reaction, as far as this thin cell and short search let it go", "the search could add or remove atoms at the chemical potentials given, as if from a reservoir, and the interface energy includes what that gained; had the two crystals been their only source, with pure elements left over, the same cells would give −0.97 J/m², or less if those elements reacted in turn", "in cell 1 the thin contact has sheared, changed its structure or lost its order, as most atoms in its middle have left its crystal's sites, and the interface energy includes what that gained"]}, "run_times": ["structure search with the learned potential PET-MAD, 3 runs (72 to 132 atoms): 393 to 624 s each on 16 vCPUs (AMD EPYC, Intel Xeon).", "r²SCAN relaxation in our DFT code, 2 runs (72 to 106 atoms): 88 to 98 s each on 16 vCPUs (AMD EPYC).", "r²SCAN single point in our DFT code (106 atoms): 331 s on 16 vCPUs (AMD EPYC).", "r²SCAN single point in our DFT code (72 atoms): 46 s on 16 vCPUs (AMD EPYC)."]}